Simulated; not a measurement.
{"property": "migration barrier of a dopant or an impurity", "host": "Ti", "host_structure": "hcp", "guest": "Ni", "defect": "Ni on a site of Ti, paired with a vacancy of Ti", "definition": "The highest point of the lowest path that was found on which the guest can travel without end in at least one direction, counted from the defect's lowest form (a form is a relaxed local minimum). As for diffusion in equilibrium, the path needn't pass through that form, though a guest that starts there has to get out of it first. Only paths on which the vacancy stays within 4.2 Å of the guest's site count, so the path has any way that the vacancy needs round the guest as well as their exchange. It leaves out the energy to form the vacancy.", "method": "Plane-wave PAW DFT in our DFT code, on the host's r²SCAN lattice, with the supercell fixed and all atoms free. Forms were relaxed from many starts and joined by climbing-image elastic bands, in r²SCAN at 420 eV, in 96 sites with 2×2×2 k-points. In all it took 21 relaxations and 22 bands in r²SCAN. r²SCAN's barrier is from single points on the deciding structures, at 520 eV with 4×4×3 k-points. It has no spin polarisation. There is no zero-point, thermal, spin–orbit or added dispersion term.", "known_errors": "r²SCAN missed 10 measured activation energies of solutes in Cu and Al by 0.23 eV on average (at worst 0.56 too low). No other host was checked. The search can miss a lower form or path. A second one, with other random starts and twice the effort, moved 3 of 97 barriers by over 0.1 eV. VASP, on the same structures, came within 0.02 eV of 18 r²SCAN barriers of closed-shell defects in hosts with a gap, on average, and 0.11 at worst.", "migration_barrier_eV": {"r2SCAN": 0.83}, "r2SCAN_barrier_is_for_travel": "within the (0 0 1) plane", "highest_hop_in_which_the_guest_moves": {"top_over_the_lowest_form_eV": {"r2SCAN": 0.83}, "top_over_its_own_lower_end_in_r2SCAN_as_relaxed_eV": 0.83}, "diffusion_by_thermal_vacancies": {"about": "The activation energy is the formation energy, less the binding (positive if they attract), plus the migration barrier, all in r²SCAN.", "r2SCAN_vacancy_formation_eV": 2.34, "r2SCAN_binding_of_the_lowest_pair_eV": 0.09, "r2SCAN_activation_energy_eV": 3.09}, "directions": {"about": "These are r²SCAN's as relaxed, and those by extent count from form A. Directions and planes are in the conventional cell, and stand for their equivalents, which together may span more dimensions than one path does. All but the lowest had a lighter search, and so are upper bounds.", "r2SCAN_barriers_by_extent_of_travel_eV": {"within the (0 0 1) plane": 0.85, "in all three dimensions": 0.94}}, "path": {"about": "Structures and energies here are r²SCAN's as relaxed, before the final single points, and energies count from form A. A letter stands for all of a form's copies by symmetry, and a hop may be taken either way. Up to five of the lowest forms are listed, with those on the path. Other atoms than those named may lie well off their sites.", "forms": {"A": {"r2SCAN_energy_eV": 0.0, "is": "Ni on a site of Ti, with a site of Ti empty 2.9 Å from its own. Nearest to the guest are 11 Ti at 2.70 to 2.98 Å."}, "B": {"r2SCAN_energy_eV": 0.02, "is": "Ni 0.3 Å from a site of Ti, with a site of Ti empty 2.9 Å from its own. Nearest to the guest are 10 Ti at 2.61 to 2.91 Å."}, "C": {"r2SCAN_energy_eV": 0.05, "is": "Ni on a site of Ti, with a site of Ti empty 4.1 Å from its own. Nearest to the guest are 10 Ti at 2.69 to 2.94 Å and at least 2 Ti at 3.14 Å."}}, "hops": [{"hop": 1, "between": ["A", "A"], "largest_moves": "Ti by 2.6 Å", "r2SCAN_energies_along_it_eV": [0.0, 0.04, 0.19, 0.23, 0.23, 0.11, 0.03, 0.0]}, {"hop": 2, "between": ["A", "B"], "largest_moves": "Ti by 2.4 Å", "r2SCAN_energies_along_it_eV": [0.0, 0.02, 0.11, 0.18, 0.13, 0.06, 0.02]}, {"hop": 3, "between": ["B", "B"], "largest_moves": "Ni by 3.6 Å", "r2SCAN_energies_along_it_eV": [0.02, 0.07, 0.25, 0.59, 0.85, 0.68, 0.3, 0.14, 0.04, 0.02], "is_the_highest": true}], "a_sequence_of_hops_that_repeats": [1, 2, 3, 2], "at_the_highest_saddle": "Nearest to the guest are 1 Ti at 2.32 Å, 2 Ti at 2.63 Å and 1 Ti at 2.86 Å."}, "r2SCAN_as_relaxed_by_sites_in_the_supercell_eV": {"96": 0.85}, "structures": {"about": "The cells are the host's r²SCAN ones. The atoms are those within 4.5 Å of the guest, in Å from it, as r²SCAN relaxed them. The saddle needn't lie beside the lowest form.", "space_group": "P6_3/mmc (194)", "conventional_cell_ang": [[2.935, 0.0, 0.0], [-1.468, 2.542, 0.0], [0.0, 0.0, 4.639]], "supercell_ang": [[11.742, 0.0, 0.0], [-5.871, 10.168, 0.0], [0.0, 0.0, 13.918]], "lowest_form": ["Ni 0.00 0.00 0.00", "Ti 0.22 1.52 2.22", "Ti -1.21 -0.95 2.23", "Ti 0.07 1.60 -2.21", "Ti -1.35 -0.86 -2.21", "Ti 1.52 -0.88 -2.20", "Ti 1.38 -2.47 0.16", "Ti 2.83 0.04 0.16", "Ti -1.43 2.46 0.06", "Ti -2.84 0.01 0.06", "Ti 1.59 2.52 0.01", "Ti -1.38 -2.64 0.01", "Ti -2.84 1.64 2.37", "Ti -2.89 1.66 -2.30", "Ti 3.04 1.65 -2.30", "Ti 0.09 -3.45 -2.30", "Ti 3.04 1.74 2.38", "Ti 0.01 -3.50 2.38"], "highest_saddle": ["Ni 0.00 0.00 0.00", "Ti -2.01 -1.16 -0.01", "Ti 1.08 0.62 2.31", "Ti 1.08 0.62 -2.32", "Ti 2.48 1.43 0.00", "Ti -1.87 0.61 2.28", "Ti -0.41 -1.92 2.28", "Ti -1.87 0.61 -2.29", "Ti -0.41 -1.92 -2.29", "Ti -0.34 -3.63 -0.01", "Ti -3.32 1.52 -0.01", "Ti -0.41 3.09 2.22", "Ti -0.41 3.09 -2.23", "Ti 2.48 -1.90 2.23", "Ti 2.48 -1.91 -2.24", "Ti 3.97 -1.02 -0.01", "Ti 1.10 3.95 -0.01", "Ti 2.49 -3.66 -0.01", "Ti -1.93 3.99 -0.01"]}, "warnings_in_any_run_including_those_set_aside": {"cutoff_below_recommended": "The cutoff of 420 eV is below the recommended 500 eV.", "neb_end_point": "The last end point is at least 0.029 eV higher than another geometry on the same side of the energy maximum, so the barrier from this end point is underestimated."}, "run_times": ["a stretch of the search, which is many r²SCAN relaxations and elastic bands, in our DFT code, 5 runs (95 atoms): 992 to 6,811 s each on 16 vCPUs (AMD EPYC).", "r²SCAN single point, at the higher cutoff and on the finer mesh, in our DFT code, 5 runs (95 atoms): 272 to 298 s each on 16 vCPUs (AMD EPYC).", "r²SCAN relaxation and single point of a cell without the pair, in our DFT code, 3 runs (95 to 96 atoms): 350 to 453 s each on 16 vCPUs (AMD EPYC)."]}